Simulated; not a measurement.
{"formula": "KSb5S8", "space_group": "Pc", "property": "the gap and the moments in a hybrid functional", "method": {"name": "a hybrid functional, starting from the crystal as relaxed in r²SCAN+rVV10", "program": "dft", "settings": {"hybrid": "B3LYP"}, "run_in": "B3LYP", "as_run": ["The DFT code calculated the crystal as relaxed in r²SCAN+rVV10, with no atom moved, in B3LYP, which has 20% exact exchange at every range, with parameters fitted to molecules."], "in_general": "Bands and any moments are made self-consistent in the hybrid from the ground state's magnetic order, with atoms held and without spin–orbit coupling. The less a crystal screens, the more exact exchange it needs. In our tests against 125 nonmagnetic solids' measured gaps, HSE06 was mostly nearer where PBE0 gave under 5 eV, which averaged 0.5 too wide. PBE0 was nearer above. Beyond 6.5 eV both fell short. The DFT code gives the levels and the moments, and our own scripts find the band edges among them."}, "notes": ["The DFT code calculated the crystal as relaxed in r²SCAN+rVV10, with no atom moved, in B3LYP, which has 20% exact exchange at every range, with parameters fitted to molecules."], "structure": {"cell": {"a": 8.183, "b": 19.437, "c": 12.074, "beta": 131.16}, "sites": [["K", "2a", 0, 0.0507, 0], ["K", "2a", 0.0763, 0.441, 0.2703], ["Sb", "2a", 0.0549, 0.1294, 0.734], ["Sb", "2a", 0.2591, 0.2606, 0.2551], ["Sb", "2a", 0.2812, 0.2274, 0.5612], ["Sb", "2a", 0.4449, 0.3709, 0.0579], ["Sb", "2a", 0.4847, 0.0457, 0.4684], ["Sb", "2a", 0.5005, 0.4574, 0.7193], ["Sb", "2a", 0.6723, 0.1505, 0.2956], ["Sb", "2a", 0.68, 0.214, 0.0029], ["Sb", "2a", 0.8725, 0.2888, 0.8129], ["Sb", "2a", 0.9149, 0.3519, 0.5328], ["S", "2a", 0.0357, 0.1587, 0.2137], ["S", "2a", 0.0596, 0.4011, 0.8543], ["S", "2a", 0.077, 0.1105, 0.5429], ["S", "2a", 0.0961, 0.4606, 0.5517], ["S", "2a", 0.2483, 0.2781, 0.7317], ["S", "2a", 0.2973, 0.2243, 0.0818], ["S", "2a", 0.413, 0.0817, 0.9563], ["S", "2a", 0.4718, 0.4033, 0.2644], ["S", "2a", 0.513, 0.3423, 0.6034], ["S", "2a", 0.5118, 0.0355, 0.2797], ["S", "2a", 0.5509, 0.4927, 0.0547], ["S", "2a", 0.6286, 0.1972, 0.4648], ["S", "2a", 0.6517, 0.1661, 0.8058], ["S", "2a", 0.8562, 0.323, 0.0057], ["S", "2a", 0.8681, 0.0172, 0.6853], ["S", "2a", 0.914, 0.2936, 0.3518]], "relaxed_in": "r²SCAN+rVV10", "starting_structure": "a calculated one from the Materials Project"}, "values": {"band_gap_by_B3LYP_in_eV": 2.64}, "notes_on_the_results": {"notes": ["Band gap (B3LYP): 2.64 eV, indirect, from a point near k = (0.26, 0, 0.16) to a point near k = (0.17, 0.03, 0.15). At their nearest, the two edges' k-points lie 0.09 Å⁻¹ apart. The least direct gap is 2.66 eV, at a point near k = (0.23, 0.06, 0.14). r²SCAN+rVV10's own gap is 1.77 eV, and its least direct gap is 1.79 eV. Here k is in the reciprocal axes of the conventional cell."]}, "run_times": {"this_calculation": ["B3LYP single point with band energies (56 atoms, 4 k-points, bands at 9 k-points): 16 min on 32 vCPUs (Intel Xeon)."]}}